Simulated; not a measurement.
{"material": "amorphous SiO₂/largely crystalline HfO₂ with an oxide layer of 75% Ba and 25% Po", "family": "dipole layers between amorphous silica and largely crystalline hafnia", "design": {"dopant": "Ba", "codopant": "Po", "share": 25}, "added_cations_1e14_per_cm2": {"Ba": 5.44, "Po": 1.81}, "method": "Learned potentials made this structure. NEP89 quenched the two films, and PET-MAD relaxed them, and then, with every mass set to 25 u, melted the middle of the stack at 5000 K, held it at 3200 K for 4.5 ps, cooled it to 1400 K in 9 ps and then to 100 K, and relaxed it. r²SCAN at 500 eV (PAW, Γ point, dipole correction) then relaxed it for up to 12 steps, towards 0.12 eV/Å. Atoms tagged 0 stayed where the potentials put them, and those tagged 2 moved as one body. The undoped stacks' and crystalline oxides' values were calculated beforehand in the DFT code, with the same PAW files. A threshold shift is the vacuum step of a blank, which is the same stack with a layer of HfO₂, less this stack's.", "check_against_measurements": "This method missed its check: for six elements, differences between mean shifts were 0.32 V off, where 0.25 was allowed and predicting no change gives 0.44. That supports a large change's direction, and not its size. The other quantities are unchecked. No measured shift was compared for Ba. No measured shift was compared for Po.", "limits": "There is no silicon channel, gate metal or fixed charge, and the layer was put at the interface by hand. The potentials have no explicit long-range electrostatics. PET-MAD's energies favour large dipoles more than r²SCAN's do, so it probably exaggerates differences between layers. The slab's free faces can set its gap. The melt's height is fixed by an assumed volume for each oxide, which the added thickness mostly repeats.", "note": "This is one small glass. Its step scatters from glass to glass by 0.6 to 1.2 V, depending on the layer, so only the mean of many is a prediction. A state's shares are as the DFT code divides it among the atoms, and another division would give other shares.", "zero_of_the_shifts": "The blank only adds HfO₂ to HfO₂, which should shift nothing, yet its vacuum step lies 0.26 ± 0.05 V from that of the stack with no layer, for an unknown cause. So the zero of these shifts is unsure by about that much, and those from the blank were mostly more negative than the measured ones.", "threshold_shift_of_all_cells_V": {"mean": -1.208, "standard_error": 0.083, "cells": 128, "mean_from_the_stack_with_no_layer": -0.944}, "r2SCAN": {"vacuum_step_hafnia_less_silica_eV": -2.623, "slab_gap_eV": 2.076, "highest_filled_state_shares": {"O": 0.9, "Si": 0.04, "Hf": 0.0, "Ba": 0.05, "Po": 0.0}, "lowest_empty_state_shares": {"O": 0.47, "Si": 0.01, "Hf": 0.03, "Ba": 0.04, "Po": 0.45}, "threshold_shift_V": 0.921, "largest_force_left_eV_per_angstrom": 0.112, "dopants": {"Ba": {"effective_coordination_number": 5.61, "oxygen_bond_angstrom": 2.676, "share_of_its_oxygens_on_Si": 0.57, "share_of_its_oxygens_on_Hf": 0.53}, "Po": {"effective_coordination_number": 3.8, "oxygen_bond_angstrom": 2.097, "share_of_its_oxygens_on_Si": 0.57, "share_of_its_oxygens_on_Hf": 0.43}}, "Si_O_Si_bridges": 39, "oxygens_on_one_Si": 18, "O_O_bonds": 0}, "structure_from_the_learned_potentials": {"cell_angstrom": [10.5, 10.5, 30.0], "elements": "O O O O O Si Si Si Si O Si Si O O O O O O O O Si Si O O Si Si O O O O Si O O Si Si O O Si O O Si Si Si Si O Si O O O O O O Si Si O O O Si O O O O O Si O O O O O Si O O Hf O Hf Hf Hf Hf O O O O O O O O O O O Hf O O O O O O O O O O O O O O Hf Hf Hf O O O O O Hf Hf Hf O O O O O Hf Hf Hf Hf Hf Hf O Hf O Hf Hf O O O O O Hf Hf O O Hf O O O O Ba Ba O Ba O Ba O O O O O Po Ba O Ba Po O", "tags": "011010011110010011100101011000111100001111111011100001110000000000111001221111211121211221222121121212211212212121211212122122221122111121222112111111111111111111", "positions_angstrom": [[1.5, 6.109, 8.801], [10.416, 6.591, 17.168], [10.266, 5.75, 12.903], [9.453, 1.032, 5.474], [10.376, 7.62, 10.282], [4.208, 8.184, 6.479], [9.647, 2.476, 6.269], [6.573, 4.938, 12.187], [9.057, 5.864, 13.992], [4.577, 10.209, 11.462], [8.208, 4.462, 9.651], [3.072, 6.487, 8.667], [7.533, 4.379, 8.17], [1.438, 4.465, 14.471], [8.498, 3.562, 5.855], [2.8, 2.696, 7.793], [2.312, 1.824, 10.117], [1.168, 3.728, 11.852], [0.511, 10.117, 15.249], [9.347, 2.106, 7.832], [7.524, 4.675, 6.584], [1.227, 4.985, 12.924], [7.769, 8.031, 7.912], [3.604, 4.048, 10.943], [6.704, 9.218, 7.942], [10.491, 6.588, 9.115], [1.065, 9.641, 12.806], [3.265, 4.152, 5.708], [8.193, 6.123, 6.199], [9.105, 8.671, 5.672], [2.569, 2.85, 11.381], [5.156, 5.821, 12.252], [9.087, 0.553, 9.995], [8.089, 1.542, 10.933], [9.963, 10.041, 5.985], [0.976, 9.902, 5.466], [5.645, 8.907, 6.757], [2.952, 1.328, 8.657], [6.561, 1.112, 10.574], [2.94, 2.136, 12.752], [1.455, 9.167, 14.252], [3.594, 8.75, 16.222], [0.503, 1.351, 17.381], [3.75, 5.598, 11.44], [9.601, 5.239, 9.424], [2.338, 2.895, 6.236], [8.538, 1.169, 12.417], [3.666, 6.594, 10.185], [8.814, 7.419, 14.595], [3.351, 7.867, 7.832], [0.69, 3.065, 6.104], [9.98, 10.101, 7.607], [4.397, 5.188, 6.347], [5.333, 0.049, 10.139], [5.998, 9.234, 9.404], [8.423, 3.02, 10.358], [5.934, 4.643, 6.144], [2.359, 10.478, 6.081], [3.961, 5.355, 7.915], [3.424, 9.337, 5.659], [2.252, 0.192, 7.713], [2.692, 1.472, 5.486], [4.458, 0.77, 8.921], [8.807, 7.499, 6.805], [10.143, 7.243, 7.669], [4.354, 6.725, 5.732], [7.586, 5.768, 13.272], [7.234, 5.235, 10.719], [0.882, 7.702, 14.832], [9.003, 0.622, 8.389], [7.481, 0.161, 7.959], [9.309, 4.86, 15.217], [3.933, 4.993, 24.106], [5.083, 3.242, 24.53], [9.751, 8.565, 20.536], [9.726, 4.832, 20.368], [0.555, 4.773, 16.325], [1.963, 9.88, 19.043], [10.332, 3.252, 24.534], [3.678, 0.208, 19.62], [3.619, 3.066, 20.458], [3.036, 3.01, 17.642], [2.64, 3.25, 24.481], [5.61, 6.751, 20.932], [5.403, 4.993, 22.716], [1.969, 0.553, 17.252], [4.546, 9.972, 16.689], [5.402, 8.495, 22.714], [10.329, 10.251, 24.529], [4.155, 1.383, 17.281], [7.887, 10.249, 24.48], [7.929, 8.499, 22.522], [5.404, 1.496, 22.711], [0.327, 8.594, 18.81], [2.638, 10.246, 24.477], [8.941, 10.427, 20.415], [0.817, 3.326, 20.964], [2.682, 1.502, 22.522], [0.981, 10.21, 20.866], [2.68, 8.5, 22.517], [3.01, 9.225, 14.758], [5.08, 10.245, 24.527], [5.077, 6.743, 24.529], [0.825, 1.692, 19.018], [1.644, 6.751, 18.593], [1.268, 10.252, 23.004], [4.976, 1.565, 20.529], [7.931, 4.998, 22.525], [10.328, 6.748, 24.53], [5.52, 8.262, 18.816], [7.886, 6.752, 24.48], [6.325, 3.494, 12.73], [6.521, 3.246, 23.005], [10.049, 1.518, 20.631], [1.271, 3.252, 23.006], [2.812, 8.147, 19.796], [5.64, 5.105, 18.802], [7.932, 1.501, 22.523], [5.891, 10.228, 20.926], [7.89, 3.249, 24.481], [4.766, 4.873, 20.507], [3.93, 8.494, 24.103], [9.181, 8.498, 24.108], [6.87, 6.749, 18.59], [6.517, 6.745, 23.005], [9.184, 4.998, 24.109], [2.636, 6.75, 24.473], [3.936, 1.495, 24.105], [2.429, 8.398, 17.326], [2.094, 3.574, 19.262], [6.519, 10.247, 23.004], [0.152, 8.5, 22.718], [8.898, 2.963, 20.012], [5.65, 1.7, 18.644], [0.276, 6.678, 20.703], [2.914, 5.428, 19.655], [9.184, 1.501, 24.109], [4.668, 8.565, 20.497], [0.154, 1.504, 22.718], [2.682, 4.995, 22.52], [1.266, 6.749, 23.001], [0.462, 4.745, 18.727], [6.085, 3.277, 20.944], [0.152, 4.999, 22.716], [7.46, 8.096, 16.922], [9.292, 8.928, 11.798], [0.338, 1.691, 13.584], [8.308, 5.42, 19.167], [7.469, 3.418, 17.725], [2.247, 5.604, 17.009], [5.316, 1.219, 13.273], [6.598, 5.712, 16.465], [0.369, 2.754, 16.565], [2.538, 5.871, 12.533], [8.148, 7.958, 19.636], [5.102, 2.266, 15.89], [10.016, 8.415, 16.249], [7.358, 10.21, 18.425], [9.614, 0.563, 17.387], [4.056, 4.591, 15.483], [6.534, 7.323, 15.294], [4.519, 7.414, 15.964]]}, "structure_after_r2SCAN": {"cell_angstrom": [10.5, 10.5, 30.0], "elements": "O O O O O Si Si Si Si O Si Si O O O O O O O O Si Si O O Si Si O O O O Si O O Si Si O O Si O O Si Si Si Si O Si O O O O O O Si Si O O O Si O O O O O Si O O O O O Si O O Hf O Hf Hf Hf Hf O O O O O O O O O O O Hf O O O O O O O O O O O O O O Hf Hf Hf O O O O O Hf Hf Hf O O O O O Hf Hf Hf Hf Hf Hf O Hf O Hf Hf O O O O O Hf Hf O O Hf O O O O Ba Ba O Ba O Ba O O O O O Po Ba O Ba Po O", "tags": "011010011110010011100101011000111100001111111011100001110000000000111001221111211121211221222121121212211212212121211212122122221122111121222112111111111111111111", "positions_angstrom": [[1.5, 6.109, 8.801], [10.359, 6.546, 16.897], [10.117, 5.704, 12.695], [9.453, 1.032, 5.474], [10.439, 7.638, 10.288], [4.208, 8.184, 6.479], [9.647, 2.476, 6.269], [6.447, 4.918, 12.112], [8.946, 5.871, 13.812], [4.609, 10.148, 11.448], [8.177, 4.482, 9.648], [3.072, 6.487, 8.667], [7.533, 4.379, 8.17], [1.274, 4.412, 14.248], [8.498, 3.562, 5.855], [2.8, 2.696, 7.793], [2.31, 1.798, 10.112], [1.096, 3.725, 11.659], [0.306, 10.074, 14.977], [9.347, 2.106, 7.832], [7.524, 4.675, 6.584], [1.088, 4.975, 12.724], [7.769, 8.031, 7.912], [3.554, 4.097, 10.839], [6.704, 9.218, 7.942], [10.496, 6.603, 9.117], [0.908, 9.683, 12.546], [3.265, 4.152, 5.708], [8.193, 6.123, 6.199], [9.105, 8.671, 5.672], [2.544, 2.891, 11.305], [5.035, 5.801, 12.275], [9.068, 0.582, 10.0], [8.035, 1.562, 10.908], [9.963, 10.041, 5.985], [0.976, 9.902, 5.466], [5.645, 8.907, 6.757], [2.952, 1.328, 8.657], [6.521, 1.142, 10.51], [2.936, 2.278, 12.722], [1.298, 9.166, 13.976], [3.467, 8.736, 15.894], [0.354, 1.265, 17.064], [3.669, 5.626, 11.383], [9.555, 5.293, 9.476], [2.338, 2.895, 6.236], [8.396, 1.156, 12.408], [3.675, 6.656, 10.169], [8.729, 7.435, 14.357], [3.351, 7.867, 7.832], [0.69, 3.065, 6.104], [9.98, 10.101, 7.607], [4.397, 5.188, 6.347], [5.324, 0.032, 10.112], [6.013, 9.217, 9.409], [8.408, 3.054, 10.394], [5.934, 4.643, 6.144], [2.359, 10.478, 6.081], [3.961, 5.355, 7.915], [3.424, 9.337, 5.659], [2.252, 0.192, 7.713], [2.692, 1.472, 5.486], [4.458, 0.77, 8.921], [8.807, 7.499, 6.805], [10.143, 7.243, 7.669], [4.354, 6.725, 5.732], [7.455, 5.776, 13.151], [7.091, 5.212, 10.647], [0.794, 7.686, 14.554], [9.003, 0.622, 8.389], [7.481, 0.161, 7.959], [9.178, 4.869, 15.04], [3.762, 4.915, 23.778], [4.912, 3.164, 24.203], [9.596, 8.466, 20.207], [9.551, 4.738, 19.981], [0.44, 4.695, 16.1], [1.815, 9.822, 18.738], [10.162, 3.174, 24.207], [3.545, 0.139, 19.297], [3.469, 2.983, 20.173], [2.859, 2.913, 17.34], [2.47, 3.172, 24.154], [5.45, 6.675, 20.613], [5.233, 4.915, 22.389], [1.818, 0.464, 16.934], [4.457, 9.933, 16.371], [5.232, 8.417, 22.387], [10.159, 10.173, 24.202], [4.028, 1.333, 16.999], [7.717, 10.171, 24.152], [7.759, 8.421, 22.195], [5.233, 1.418, 22.384], [0.192, 8.543, 18.499], [2.468, 10.168, 24.15], [8.793, 10.33, 20.117], [0.642, 3.242, 20.642], [2.512, 1.424, 22.194], [0.837, 10.155, 20.554], [2.51, 8.422, 22.19], [2.845, 9.295, 14.484], [4.91, 10.167, 24.199], [4.907, 6.665, 24.202], [0.693, 1.601, 18.699], [1.573, 6.686, 18.251], [1.098, 10.174, 22.676], [4.834, 1.495, 20.223], [7.761, 4.92, 22.197], [10.158, 6.67, 24.203], [5.354, 8.173, 18.488], [7.716, 6.674, 24.153], [6.218, 3.49, 12.697], [6.351, 3.168, 22.677], [9.89, 1.432, 20.296], [1.101, 3.174, 22.679], [2.668, 8.083, 19.489], [5.5, 5.028, 18.473], [7.762, 1.423, 22.196], [5.753, 10.15, 20.601], [7.72, 3.171, 24.154], [4.626, 4.798, 20.175], [3.76, 8.416, 23.775], [9.01, 8.42, 23.78], [6.723, 6.668, 18.233], [6.347, 6.667, 22.678], [9.014, 4.92, 23.781], [2.466, 6.672, 24.146], [3.766, 1.417, 23.778], [2.327, 8.351, 17.017], [1.953, 3.474, 18.977], [6.349, 10.169, 22.677], [-0.018, 8.422, 22.39], [8.751, 2.868, 19.634], [5.514, 1.647, 18.35], [0.093, 6.583, 20.394], [2.774, 5.335, 19.341], [9.014, 1.423, 23.782], [4.524, 8.497, 20.169], [-0.016, 1.426, 22.391], [2.511, 4.917, 22.192], [1.096, 6.671, 22.674], [0.331, 4.628, 18.387], [5.938, 3.205, 20.624], [-0.018, 4.921, 22.388], [7.318, 8.043, 16.61], [9.117, 8.877, 11.661], [0.251, 1.678, 13.371], [8.175, 5.332, 18.747], [7.279, 3.351, 17.24], [2.162, 5.527, 16.701], [5.292, 1.204, 13.187], [6.403, 5.692, 16.096], [0.207, 2.649, 16.232], [2.406, 5.883, 12.413], [8.003, 7.858, 19.3], [5.047, 2.259, 15.689], [9.925, 8.358, 15.989], [7.191, 10.136, 18.128], [9.461, 0.481, 17.122], [3.918, 4.524, 15.04], [6.372, 7.318, 14.984], [4.364, 7.403, 15.554]]}, "run_times": ["melt and quench of 2 cells with the learned potential PET-MAD, 64 runs (162 atoms): 1,970 to 12,846 s each on 4 vCPUs (AMD EPYC, Intel Xeon).", "r²SCAN relaxation, 128 runs (162 atoms): 371 to 2,532 s each on 16 vCPUs (AMD EPYC, Intel Xeon).", "HSE06 single point, 4 runs (162 atoms): 584 to 1,464 s each on 16 vCPUs (AMD EPYC, Intel Xeon)."]}